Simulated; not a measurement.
{"material": "amorphous Zn₀.₆Zr₀.₄O₀.₈₅N₀.₃₇ on InGaAs₂", "family": "amorphous insulators on silicon, germanium and other cubic channels", "design": {"channel": "InGaAs2", "host": "Zn", "guest": "Zr", "share": 0.4, "nitrogen": 0.3}, "what": "one cell of amorphous Zn₀.₆Zr₀.₄O₀.₈₅N₀.₃₇", "formula": "Zn33Zr22N20O47", "method": "Quenched from the melt with the learned potential PET-MAD, which also gave the vibrations, and relaxed with its cell in r²SCAN (our DFT code). The gap with vibrations is from one snapshot, so its difference from the gap at rest is noisy. A gap is at Γ. It passes over one filled level for every 20 anions, and up to as many empty ones that are spread over fewer than ten atoms. The optical permittivity is from r²SCAN in VASP.", "check_against_measurements": {"summary": "This method failed its check, against internal photoemission from one group on 12 channels and photoemission from seven groups on silicon. Between channels, a change in the insulator's conduction edge over the channel's valence edge was 0.68 eV off (root mean square), where 0.5 was allowed and predicting no change gives 0.70. A change of insulator was 0.69 eV off for electrons, against 0.64, and 0.87 for holes, against 0.92. Without silica, both were about twice as far off as predicting no change. Against internal photoemission, the conduction edges of insulators other than silica lay 0.5 eV too low on silicon, on average, and 0.5 eV too high on germanium. Barriers for holes were 0.7 eV too high on average, and Al₂O₃'s and HfO₂'s on silicon 0.9 to 2.3 eV too high. Nine of the alloy channels weren't compared, SiGe among them. The channel's gap, which the barrier for electrons subtracts, is unchecked, as are the density, the permittivity and the bonds.", "properties": {}}, "caveats": ["By our own rule, a cell is partly crystallised if its cations' strongest Bragg peak is over half a perfect crystal's. Glassy ones have 0.15 to 0.4 of it, and some lie between.", "The hybrid's gaps of these glasses can miss those of real films by about 2 eV either way. Silica's is 9.9 eV against a measured 8.9 (Afanas'ev and Stesmans, 2000)."], "quench_ps": 15.6, "partly_crystallised": false, "density_g_cm3": 5.247, "optical_permittivity_zz": 4.762, "gap_ev": {"r2scan": 2.346, "hse06": 3.307, "dielectric_dependent_pbe0": 3.709, "dielectric_dependent_pbe0_with_vibrations": 3.574}, "cations": {"Zn": {"anions_around": 3.606, "median_bond_angstrom": 1.989}, "Zr": {"anions_around": 5.727, "median_bond_angstrom": 2.12}}, "largest_force_left_ev_angstrom": 0.055, "structure_from_learned_potential": {"lattice_angstrom": [[11.816, 0.0, 0.0], [0.0, 11.816, 0.0], [0.0, 0.0, 11.816]], "sites_fractional": [["Zn", 0.4715, 0.623, 0.3202], ["Zn", 0.0944, 0.6646, 0.693], ["O", 0.6199, 0.2525, 0.4542], ["Zn", 0.9981, 0.7823, 0.5203], ["N", 0.9001, 0.4779, 0.0324], ["O", 0.596, 0.045, 0.631], ["N", 0.3088, 0.1911, 0.1412], ["Zr", 0.0083, 0.5548, 0.4011], ["Zr", 0.7248, 0.021, 0.7422], ["N", 0.5131, 0.7729, 0.0608], ["Zn", 0.1749, 0.2156, 0.2294], ["N", 0.3016, 0.1156, 0.8542], ["Zn", 0.2415, 0.3696, 0.3961], ["N", 0.3861, 0.1435, 0.5846], ["N", 0.2143, 0.7778, 0.1915], ["N", 0.5548, 0.1178, 0.0737], ["Zn", 0.5071, 0.3718, 0.4082], ["Zr", 0.7035, 0.514, 0.2563], ["N", 0.8362, 0.1238, 0.1155], ["Zr", 0.6811, 0.6569, 0.7917], ["O", 0.1895, 0.1939, 0.3884], ["O", 0.1082, 0.0026, 0.0792], ["O", 0.0297, 0.2581, 0.1669], ["O", 0.5099, 0.4225, 0.6597], ["Zr", 0.4516, 0.8828, 0.4136], ["Zr", 0.5506, 0.9567, 0.01], ["O", 0.4842, 0.04, 0.3545], ["O", 0.7238, 0.9047, 0.0553], ["Zn", 0.5048, 0.2396, 0.9592], ["O", 0.8764, 0.951, 0.823], ["O", 0.98, 0.7335, 0.3784], ["Zn", 0.5484, 0.8395, 0.6644], ["Zn", 0.9888, 0.1032, 0.0801], ["Zr", 0.776, 0.322, 0.4499], ["O", 0.0812, 0.4007, 0.4192], ["Zn", 0.9039, 0.0449, 0.4149], ["O", 0.665, 0.3013, 0.9413], ["N", 0.9769, 0.7619, 0.0221], ["Zn", 0.5274, 0.1278, 0.4936], ["Zn", 0.2987, 0.5836, 0.5092], ["O", 0.773, 0.3624, 0.2728], ["O", 0.5805, 0.0136, 0.8528], ["O", 0.7054, 0.6127, 0.6084], ["Zn", 0.9071, 0.258, 0.7374], ["O", 0.4953, 0.2378, 0.7809], ["Zn", 0.3693, 0.8058, 0.1365], ["O", 0.2189, 0.4038, 0.2295], ["Zn", 0.1104, 0.7196, 0.9337], ["O", 0.5902, 0.8487, 0.507], ["O", 0.1815, 0.0023, 0.6671], ["N", 0.2758, 0.9083, 0.4571], ["N", 0.8573, 0.6389, 0.7723], ["Zr", 0.2445, 0.474, 0.9005], ["Zn", 0.2623, 0.0429, 0.1023], ["O", 0.5148, 0.6668, 0.7172], ["Zn", 0.837, 0.7817, 0.3078], ["O", 0.7557, 0.1907, 0.7533], ["O", 0.6769, 0.4834, 0.8223], ["O", 0.7217, 0.3885, 0.6094], ["Zn", 0.8684, 0.8737, 0.9702], ["Zn", 0.0883, 0.8437, 0.1135], ["Zn", 0.2091, 0.8044, 0.3533], ["O", 0.2746, 0.3917, 0.7596], ["Zn", 0.7234, 0.9297, 0.4824], ["N", 0.1197, 0.5841, 0.8348], ["Zr", 0.2204, 0.6017, 0.2108], ["Zn", 0.4696, 0.1396, 0.2159], ["O", 0.1803, 0.2378, 0.606], ["O", 0.9201, 0.3326, 0.5802], ["Zr", 0.0519, 0.417, 0.1049], ["O", 0.9092, 0.4167, 0.7738], ["N", 0.7782, 0.6695, 0.2112], ["O", 0.0045, 0.5851, 0.5745], ["O", 0.2387, 0.8031, 0.8833], ["N", 0.024, 0.8199, 0.6667], ["O", 0.171, 0.5476, 0.0548], ["N", 0.8087, 0.9357, 0.3429], ["O", 0.3741, 0.9477, 0.0365], ["O", 0.19, 0.6217, 0.389], ["O", 0.6962, 0.8328, 0.7451], ["Zr", 0.6414, 0.3333, 0.7552], ["Zn", 0.6783, 0.7481, 0.1053], ["N", 0.3915, 0.5607, 0.1821], ["Zr", 0.9528, 0.5398, 0.8735], ["Zr", 0.0015, 0.9965, 0.6741], ["Zr", 0.4989, 0.6061, 0.0344], ["O", 0.0329, 0.5485, 0.2265], ["O", 0.8477, 0.4964, 0.438], ["Zr", 0.5514, 0.5612, 0.56], ["Zr", 0.3561, 0.7209, 0.7812], ["O", 0.3927, 0.3686, 0.9896], ["O", 0.0412, 0.0648, 0.515], ["O", 0.4369, 0.6727, 0.4867], ["O", 0.0157, 0.1432, 0.7646], ["O", 0.4782, 0.3018, 0.2654], ["Zr", 0.443, 0.0699, 0.739], ["O", 0.1478, 0.3455, 0.9724], ["Zr", 0.8499, 0.5099, 0.628], ["Zr", 0.3759, 0.3757, 0.1613], ["Zn", 0.9094, 0.6356, 0.1127], ["Zn", 0.2788, 0.9567, 0.8871], ["O", 0.832, 0.9923, 0.6005], ["N", 0.5906, 0.5201, 0.3872], ["Zr", 0.0375, 0.2525, 0.4922], ["N", 0.3591, 0.4212, 0.4922], ["Zn", 0.2684, 0.863, 0.6169], ["O", 0.3794, 0.5962, 0.9063], ["Zn", 0.8751, 0.797, 0.7391], ["Zn", 0.732, 0.4485, 0.9894], ["Zn", 0.7816, 0.9937, 0.1946], ["Zn", 0.7085, 0.1799, 0.0415], ["N", 0.8942, 0.2051, 0.3956], ["N", 0.4001, 0.8876, 0.7284], ["O", 0.2572, 0.6883, 0.6446], ["O", 0.6157, 0.4913, 0.1106], ["O", 0.4539, 0.7872, 0.2845], ["Zn", 0.1776, 0.1663, 0.759], ["Zr", 0.3651, 0.322, 0.6393], ["O", 0.6635, 0.6538, 0.9584], ["Zn", 0.8696, 0.2313, 0.235], ["Zn", 0.2718, 0.2235, 0.9766], ["Zr", 0.2355, 0.0809, 0.5153]]}, "structure_after_r2scan": {"lattice_angstrom": [[11.695, 0.102, -0.044], [0.102, 11.727, 0.167], [-0.044, 0.167, 11.994]], "sites_fractional": [["Zn", 0.4726, 0.619, 0.3219], ["Zn", 0.0969, 0.6619, 0.6913], ["O", 0.6189, 0.2517, 0.461], ["Zn", 0.999, 0.7839, 0.5194], ["N", 0.9015, 0.479, 0.0303], ["O", 0.5918, 0.041, 0.6323], ["N", 0.3082, 0.1884, 0.1423], ["Zr", 0.0079, 0.5605, 0.3966], ["Zr", 0.7234, 0.0215, 0.74], ["N", 0.5152, 0.7713, 0.0574], ["Zn", 0.1765, 0.212, 0.233], ["N", 0.2994, 0.1137, 0.8551], ["Zn", 0.2385, 0.3693, 0.3954], ["N", 0.3834, 0.1432, 0.5856], ["N", 0.2181, 0.7801, 0.1953], ["N", 0.5538, 0.1183, 0.0732], ["Zn", 0.5018, 0.3712, 0.4095], ["Zr", 0.7052, 0.5191, 0.2577], ["N", 0.8328, 0.1277, 0.1222], ["Zr", 0.6824, 0.6592, 0.7934], ["O", 0.1852, 0.1955, 0.3909], ["O", 0.1073, 0.0041, 0.0852], ["O", 0.0286, 0.2581, 0.1712], ["O", 0.5021, 0.4245, 0.6614], ["Zr", 0.4516, 0.8765, 0.4112], ["Zr", 0.551, 0.9595, 0.0093], ["O", 0.4824, 0.0379, 0.3559], ["O", 0.7243, 0.9069, 0.057], ["Zn", 0.502, 0.2393, 0.9545], ["O", 0.8773, 0.9511, 0.8201], ["O", 0.9965, 0.7458, 0.3741], ["Zn", 0.5475, 0.841, 0.6628], ["Zn", 0.9862, 0.1048, 0.089], ["Zr", 0.7691, 0.3296, 0.4496], ["O", 0.0778, 0.4041, 0.421], ["Zn", 0.9031, 0.0463, 0.4166], ["O", 0.6613, 0.306, 0.9373], ["N", 0.9789, 0.7655, 0.0211], ["Zn", 0.525, 0.1241, 0.493], ["Zn", 0.3033, 0.5809, 0.5092], ["O", 0.7735, 0.3665, 0.2744], ["O", 0.5807, 0.0151, 0.8528], ["O", 0.7119, 0.6276, 0.6073], ["Zn", 0.9038, 0.2562, 0.7324], ["O", 0.4922, 0.2367, 0.7803], ["Zn", 0.3734, 0.8044, 0.1384], ["O", 0.2184, 0.4013, 0.2312], ["Zn", 0.1083, 0.7162, 0.9316], ["O", 0.59, 0.8489, 0.5083], ["O", 0.1835, 0.0014, 0.6674], ["N", 0.2739, 0.9054, 0.456], ["N", 0.861, 0.638, 0.7727], ["Zr", 0.2481, 0.4692, 0.9031], ["Zn", 0.2642, 0.0371, 0.1106], ["O", 0.5174, 0.6662, 0.7154], ["Zn", 0.8439, 0.785, 0.3036], ["O", 0.7503, 0.1949, 0.7452], ["O", 0.6811, 0.4844, 0.8134], ["O", 0.7089, 0.4083, 0.6008], ["Zn", 0.869, 0.8794, 0.9696], ["Zn", 0.0897, 0.8409, 0.1119], ["Zn", 0.1979, 0.8006, 0.3564], ["O", 0.2714, 0.3866, 0.7653], ["Zn", 0.7255, 0.9262, 0.4838], ["N", 0.1222, 0.5828, 0.8341], ["Zr", 0.2207, 0.6026, 0.2096], ["Zn", 0.4719, 0.1353, 0.2161], ["O", 0.1764, 0.2397, 0.6061], ["O", 0.9099, 0.336, 0.5764], ["Zr", 0.0533, 0.4172, 0.1077], ["O", 0.9147, 0.4137, 0.7664], ["N", 0.7846, 0.6729, 0.2107], ["O", 0.0028, 0.5927, 0.5685], ["O", 0.2383, 0.7999, 0.8807], ["N", 0.0257, 0.8187, 0.6647], ["O", 0.1736, 0.5482, 0.0552], ["N", 0.8096, 0.9366, 0.346], ["O", 0.374, 0.9474, 0.0361], ["O", 0.1934, 0.6175, 0.386], ["O", 0.6957, 0.8351, 0.7482], ["Zr", 0.6367, 0.3361, 0.7526], ["Zn", 0.6793, 0.7472, 0.1038], ["N", 0.3938, 0.557, 0.1839], ["Zr", 0.9566, 0.5308, 0.8695], ["Zr", 0.0023, 0.9953, 0.6729], ["Zr", 0.4999, 0.6049, 0.0367], ["O", 0.033, 0.551, 0.2251], ["O", 0.8464, 0.5065, 0.4329], ["Zr", 0.5644, 0.5576, 0.5629], ["Zr", 0.3564, 0.7169, 0.7811], ["O", 0.3919, 0.3669, 0.9934], ["O", 0.0418, 0.0654, 0.5157], ["O", 0.4429, 0.6672, 0.4831], ["O", 0.0145, 0.1405, 0.7621], ["O", 0.4786, 0.2975, 0.2691], ["Zr", 0.439, 0.0672, 0.7395], ["O", 0.1467, 0.345, 0.9773], ["Zr", 0.8513, 0.5158, 0.6248], ["Zr", 0.3756, 0.3709, 0.1629], ["Zn", 0.9102, 0.6367, 0.1072], ["Zn", 0.2772, 0.9533, 0.8885], ["O", 0.8301, 0.9935, 0.5999], ["N", 0.5961, 0.5144, 0.3903], ["Zr", 0.0329, 0.2548, 0.4929], ["N", 0.3553, 0.4161, 0.4917], ["Zn", 0.2693, 0.8595, 0.6154], ["O", 0.3828, 0.593, 0.9073], ["Zn", 0.8778, 0.7974, 0.7403], ["Zn", 0.7316, 0.4533, 0.9877], ["Zn", 0.7777, 0.994, 0.1974], ["Zn", 0.7065, 0.1863, 0.0427], ["N", 0.89, 0.2081, 0.4001], ["N", 0.3998, 0.8858, 0.7304], ["O", 0.2615, 0.6847, 0.6437], ["O", 0.6196, 0.4903, 0.1127], ["O", 0.4646, 0.7873, 0.282], ["Zn", 0.1767, 0.1673, 0.7572], ["Zr", 0.3579, 0.3201, 0.6401], ["O", 0.6678, 0.6479, 0.9584], ["Zn", 0.8674, 0.232, 0.2405], ["Zn", 0.2687, 0.2153, 0.9785], ["Zr", 0.2342, 0.0779, 0.5154]]}, "run_times": ["r²SCAN and HSE06 on the channel's crystal in our DFT code (8 atoms): 279 s on 16 vCPUs (AMD EPYC).", "melt, quench and vibrations of the glass with PET-MAD, 6 runs (122 atoms): 2,447 to 2,571 s each on 4 vCPUs (AMD EPYC).", "r²SCAN relaxation of the glass in our DFT code, 6 runs (122 atoms): 163 to 595 s each on 16 vCPUs (AMD EPYC, Intel Xeon).", "levels of the glass in our DFT code, once with HSE06 and twice with dielectric-dependent PBE0, 6 runs (122 atoms): 713 to 1,082 s each on 16 vCPUs (Intel Xeon).", "melt and quench of the insulator on the channel with PET-MAD, 10 runs (265 atoms): 601 to 1,542 s each on 16 vCPUs (AMD EPYC, Intel Xeon).", "r²SCAN relaxation of the stack in our DFT code, 10 runs (265 atoms): 238 to 955 s each on 16 vCPUs (AMD EPYC, Intel Xeon)."]}